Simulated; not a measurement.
{"formula": "NdPtGa", "space_group": "Pnma", "property": "electric field gradients and quadrupole couplings", "method": {"name": "r²SCAN", "program": "our DFT code", "known_error": "These runs use's own PAW data, which differ from the ground state's."}, "notes": ["The gradients are for atoms at rest. Vzz is the tensor's principal value of largest size. A coupling is the size of eQVzz/h, for the isotope's tabulated quadrupole moment Q (Stone, IAEA, INDC(NDS)-0833, 2021).", "Spin–orbit coupling is left out, which can move the gradients at and beside Pt. In our tests it moved some heavy elements' by next to nothing, and Bi's in Bi₂Se₃ by over half.", "We haven't compared a gradient at Pt with measurement, so the known error doesn't cover it.", "In our tests on five metals of lanthanides with 4f in the core, each relaxed in both codes, our DFT code's and VASP's gradients at atoms other than the lanthanide and Pt differed by up to a quarter, and small ones and their asymmetries by more.", "Any hyperfine field from the 4f moments of Nd is left out.", "The remaining notes are on the crystal's structure and ground state.", "Nd is calculated as trivalent, with its 4f electrons held in the core, so their moment and levels are left out. Its PAW file is pslibrary's, regenerated with an added f projector that was set by agreement with VASP.", "The ground state's values with spin–orbit coupling are our DFT code's without it, plus the changes that VASP finds in r²SCAN, since our DFT code can't add it with our PAW files that hold 4f electrons in the core."], "caution": "Some of these results are doubtful; see the notes after them.", "values": {"sites": {"Nd": {"Vzz_1e21_V_per_m2": null}, "Pt": {"Vzz_1e21_V_per_m2": 27.4, "asymmetry": 0.21, "Vzz_axis": "at 82° to its shortest bond (to Ga)"}, "Ga": {"Vzz_1e21_V_per_m2": 5.87, "asymmetry": 0.26, "isotope": "69Ga", "quadrupole_coupling_size_MHz": 24.3, "highest_NQR_line_MHz": 12.3}}}, "structure": {"cell": {"a": 7.179, "b": 4.482, "c": 7.735}, "sites": [["Nd", "4c", 0.0176, 0.25, 0.1973], ["Pt", "4c", 0.2856, 0.25, 0.9037], ["Ga", "4c", 0.1693, 0.25, 0.5767]], "relaxed_in": "r²SCAN", "starting_structure": "a calculated one from the Materials Project"}, "ground_state": {"method": "r²SCAN", "program": "our DFT code", "energy_above_hull_meV_per_atom": 0, "magnetic_order_without_4f_moments": "none"}, "notes_on_the_results": {"notes": ["In 10²¹ V/m², Vzz comes out as +4.82 (asymmetry 0.07) at Nd. That isn't given as a value, since the 4f electrons are frozen as a round shell, which leaves out their own gradient.", "By Löwdin's projections in our DFT code, Pt's d orbitals hold 8.97 electrons, and dxy + dx²−y² − (dxz + dyz)/2 − dz² is −0.02, with z along the axis of Vzz. These counts move charge from anions to cations, so they compare only between sites with like neighbours, and to about 0.03 electron. A positive imbalance makes Vzz more positive, but uneven p orbitals, which aren't counted, often outweigh it.", "The gradient at Pt is what is left of large parts that cancel.", "At Ga, a coarser mesh of k-points may change the gradient by up to a quarter, or by 0.04 × 10²¹ V/m² where it is small.", "The remaining notes are on the crystal's structure and ground state.", "Learned potentials relaxed some other structures of this formula and put them higher, and DFT didn't calculate them, so one may still be lower."]}, "run_times": {"this_property": ["Our DFT code, r²SCAN single point with electric field gradients (12 atoms, 720 k-points): 91 s on 4 vCPUs (Intel Xeon).", "Our DFT code, r²SCAN single point with electric field gradients on a coarser k-mesh as a check (12 atoms, 360 k-points): 32 s on 4 vCPUs (Intel Xeon).", "Our DFT code, r²SCAN single point (12 atoms, 360 k-points): 25 s on 16 vCPUs (AMD EPYC).", "Together these used 15 vCPU-minutes."]}}